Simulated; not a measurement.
{"material": "Ta3Be2", "space_group": "P4/mbm (127)", "method": "Plane-wave PAW DFT in our DFT code, on a perfect, fully ordered crystal, which may really be disordered, or stable only at another pressure or temperature. The main method, r²SCAN, relaxed it at 0 K within its space group, and searched its primitive cell for a lower electronic or magnetic state. Its Fermi surface is in r²SCAN, PBEsol, LAK (the meta-GGA of Lebeda, Aschebrock and Kümmel), HSE06 and r²SCAN with spin–orbit coupling, all from that structure and any moments, with no further search. Spin–orbit coupling is left out unless it's named. The interpolated bands were cut into sheets at a row of energies, for a thermal mean at 295 K, and Chambers's formula was summed over the electrons' semiclassical orbits on them, without magnetic breakdown. Except in any section on phonons, the scattering isn't calculated. Every state is assumed to have either the same mean free path λ or the same relaxation time, whose size then cancels from the weak-field Hall coefficient. In PBEsol and r²SCAN with spin–orbit coupling the sheets are the program's coarser ones, since the run with the usual ones failed. The Hall tensors for assumed scattering in PBEsol and r²SCAN with spin–orbit coupling, at 295 K, and any bands' parts of them, come instead from further runs, in which our own code summed the weak-field limit of Chambers's formula over the sheets' triangles, with no orbits. Those sheets were cut at the usual accuracy, though in PBEsol and r²SCAN with spin–orbit coupling without the program's optional refinement.", "definitions": "The Hall tensor R is that of E = (R B) × J, and is negative for electrons. Its mean is a third of its trace. The Hall density is 1/|eR|, from that mean, and counts the carriers only for a single round pocket. ρλ is the resistivity times an equal path, and its mean is that of the mean conductivity. The Hall mobility is the size of the mean R over the mean resistivity, so in an anisotropic metal it mixes directions. It's left out where the anisotropy is extreme, or puts it above the mobility for every choice of axes. The ballistic conductance is per area of the named plane. x lies along a, y in the plane of a and b, and z at right angles to both.", "tests": "Our tests, as shares of a Hall tensor's largest component (or of 0.5e-10 m³/C, if that is more), for assumed scattering: in the main method, finer meshes and sheets moved about 4,000 metals' tensors at 0 K by a median 0.3%, about one in 100 by over 10%, and the worst by 56%. Our own sum over the triangles stands in for the orbits where the usual sheets failed, where ρλ differs over tenfold between directions, or where the tensors at 0 and 295 K lie very far apart. In PBEsol, VASP with BoltzTraP2 repeated 131 cells of up to 8 atoms within a median 2.5% for equal paths and 5% for equal times, though a tenth were over about 20% off, and the worst 73%. The finer settings moved the mean transverse magnetoresistance at 100 T nm by a median 0.3% of itself and up to 20%, where it's over 0.001%. HSE06's k-mesh is twice as coarse as the others', and neither it nor the phonons' meshes were tested.", "lab_check": "Our Hall coefficients missed their lab check, which was fixed beforehand for equal paths. In 15 nonmagnetic compounds at room temperature, two of them silicides and none an aluminide, the main method's differed from the measured ones by a median 59%, with one sign wrong, and 5 of 14 elements' signs were wrong too. For equal times the compounds' differed by 57%, with no sign wrong. With the phonons' own scattering they differed by 39%, with no sign wrong, in the 14 that gave a value. Most of the measurements are of films or were read off figures, and three doubtful ones were left out. Other studies of three of our worst misses, which we looked for only afterwards, differ from those used by up to tenfold and lie nearer to ours, so these figures may overstate our errors up to twofold.", "series": ["The Be–Ta system: Hall coefficients", "Crystals in P4/mbm with 2+4 Ta and 4 X in the primitive cell: Hall coefficients"], "doubts": ["Some of these results are doubtful; see the notes after them."], "with_the_phonons'_scattering": "Its phonons weren't calculated, so its stability is unchecked too.", "Hall_coefficient_at_295_K_for_assumed_scattering_1e-10_m3_C": {"r²SCAN": {"equal_mean_free_paths": {"field along a": 0.849, "field along c": 2.78, "mean": 1.49}, "equal_relaxation_times": {"field along a": 0.395, "field along c": 1.9, "mean": 0.896}}, "PBEsol": {"equal_mean_free_paths": {"field along a": 1.04, "field along c": 2.91, "mean": 1.67}, "equal_relaxation_times": {"field along a": 0.526, "field along c": 1.65, "mean": 0.9}}, "LAK": {"equal_mean_free_paths": {"field along a": 0.806, "field along c": 2.45, "mean": 1.35}, "equal_relaxation_times": {"field along a": 0.256, "field along c": 1.91, "mean": 0.806}}, "HSE06": {"equal_mean_free_paths": {"field along a": 0.771, "field along c": 2.25, "mean": 1.26}, "equal_relaxation_times": {"field along a": 0.308, "field along c": 1.85, "mean": 0.823}}, "r²SCAN with spin–orbit coupling": {"equal_mean_free_paths": {"field along a": 0.838, "field along c": 2.57, "mean": 1.42}, "equal_relaxation_times": {"field along a": 0.403, "field along c": 1.63, "mean": 0.813}}}, "its_mean_for_equal_paths": {"sign": "All 5 methods with a value have it positive, though they share that assumption.", "range_across_methods_1e-10_m3_C": 0.41, "as_percent_of_their_mean_size": 29.0}, "from_that_mean": {"r²SCAN": {"sign": "as of holes", "Hall_density_1e22_per_cm3": 4.18, "Hall_density_per_atom": 0.588, "Hall_mobility_for_each_nm_of_path_cm2_V_s": 1.57}, "PBEsol": {"sign": "as of holes", "Hall_density_1e22_per_cm3": 3.74, "Hall_density_per_atom": 0.527, "Hall_mobility_for_each_nm_of_path_cm2_V_s": 1.77}, "LAK": {"sign": "as of holes", "Hall_density_1e22_per_cm3": 4.61, "Hall_density_per_atom": 0.648, "Hall_mobility_for_each_nm_of_path_cm2_V_s": 1.43}, "HSE06": {"sign": "as of holes", "Hall_density_1e22_per_cm3": 4.93, "Hall_density_per_atom": 0.694, "Hall_mobility_for_each_nm_of_path_cm2_V_s": 1.32}, "r²SCAN with spin–orbit coupling": {"sign": "as of holes", "Hall_density_1e22_per_cm3": 4.41, "Hall_density_per_atom": 0.621, "Hall_mobility_for_each_nm_of_path_cm2_V_s": 1.46}}, "by_band_in_r²SCAN_for_equal_paths": {"about": "The bands near the Fermi level, upwards in energy, but for those with next to no part. Two that a screw axis sticks together on a face of the zone count as one.", "bands": [{"percent_of_the_conductivity": 0.3, "part_of_the_mean_Hall_coefficient_1e-10_m3_C": 0.08}, {"percent_of_the_conductivity": 26.5, "part_of_the_mean_Hall_coefficient_1e-10_m3_C": 0.869}, {"percent_of_the_conductivity": 43.8, "part_of_the_mean_Hall_coefficient_1e-10_m3_C": 1.06}, {"percent_of_the_conductivity": 29.4, "part_of_the_mean_Hall_coefficient_1e-10_m3_C": -0.518}]}, "magnetoresistance": {"about": "The rise of the resistivity in a field, in % and to no finer than 0.001, for equal paths. It depends only on the field times the path. A mean is over fields and currents along x, y and z. These values have no lab check.", "transverse_mean": {"r²SCAN": {"100 T nm": 1.1, "1000 T nm": 28.0}, "PBEsol": {"100 T nm": 1.4, "1000 T nm": 34.0}, "LAK": {"100 T nm": 0.79, "1000 T nm": 26.0}, "HSE06": {"100 T nm": 0.75, "1000 T nm": 25.0}, "r²SCAN with spin–orbit coupling": {"100 T nm": 1.8, "1000 T nm": 39.0}}, "longitudinal_mean": {"r²SCAN": {"100 T nm": 0.38, "1000 T nm": 8.4}, "PBEsol": {"100 T nm": 0.43, "1000 T nm": 8.6}, "LAK": {"100 T nm": 0.28, "1000 T nm": 7.3}, "HSE06": {"100 T nm": 0.28, "1000 T nm": 7.3}, "r²SCAN with spin–orbit coupling": {"100 T nm": 0.26, "1000 T nm": 5.5}}, "in_r²SCAN_at_100_T_nm": {"field along x": {"current along x": 0.49, "current along y": 1.5, "current along z": 0.69}, "field along y": {"current along x": 1.5, "current along y": 0.49, "current along z": 0.69}, "field along z": {"current along x": 1.0, "current along y": 1.0, "current along z": 0.14}}}, "Fermi_surface": {"r²SCAN": {"rho_lambda_1e-16_ohm_m2": {"along a": 11.7, "along c": 6.92, "mean": 9.5}, "mean_speed_1e5_m_s": 4.41, "ballistic_conductance_1e15_S_m2": {"(001)": 0.947, "(100)": 0.701, "(110)": 0.664, "(101)": 0.915, "(111)": 0.881}}, "PBEsol": {"rho_lambda_1e-16_ohm_m2": {"along a": 11.4, "along c": 6.99, "mean": 9.4}, "mean_speed_1e5_m_s": 4.0, "ballistic_conductance_1e15_S_m2": {"(001)": 0.941, "(100)": 0.718, "(110)": 0.671, "(101)": 0.916, "(111)": 0.882}}, "LAK": {"rho_lambda_1e-16_ohm_m2": {"along a": 12.0, "along c": 6.67, "mean": 9.48}, "mean_speed_1e5_m_s": 4.71, "ballistic_conductance_1e15_S_m2": {"(001)": 0.983, "(100)": 0.685, "(110)": 0.67, "(101)": 0.933, "(111)": 0.893}}, "HSE06": {"rho_lambda_1e-16_ohm_m2": {"along a": 12.1, "along c": 6.81, "mean": 9.61}, "mean_speed_1e5_m_s": 5.36, "ballistic_conductance_1e15_S_m2": {"(001)": 0.961, "(100)": 0.677, "(110)": 0.661, "(101)": 0.917, "(111)": 0.88}}, "r²SCAN with spin–orbit coupling": {"rho_lambda_1e-16_ohm_m2": {"along a": 12.2, "along c": 6.85, "mean": 9.69}, "mean_speed_1e5_m_s": 4.13, "ballistic_conductance_1e15_S_m2": {"(001)": 0.94, "(100)": 0.672, "(110)": 0.638, "(101)": 0.912, "(111)": 0.873}}}, "at_0_K": {"Hall_coefficient_1e-10_m3_C": {"r²SCAN": {"equal_mean_free_paths": {"field along a": 0.835, "field along c": 2.66, "mean": 1.44}, "equal_relaxation_times": {"field along a": 0.367, "field along c": 1.95, "mean": 0.895}}}, "largest_change_of_a_component_with_finer_meshes_and_sheets_in_r²SCAN": {"equal_mean_free_paths": {"1e-10_m3_C": 0.01, "percent_of_the_largest_component": 0.4}, "equal_relaxation_times": {"1e-10_m3_C": 0.001, "percent_of_the_largest_component": 0.0}}}, "copper_calculated_likewise": {"Hall_coefficient_at_295_K_1e-10_m3_C": {"with_the_phonons'_scattering": {"r²SCAN": -0.399, "PBEsol": -0.389, "RPBE": -0.477}, "equal_mean_free_paths": {"r²SCAN": -0.357, "PBEsol": -0.358, "LAK": -0.35, "HSE06": -0.375}, "equal_relaxation_times": {"r²SCAN": -0.452, "PBEsol": -0.453, "LAK": -0.444, "HSE06": -0.472}}, "transverse_magnetoresistance_at_100_T_nm_percent": {"r²SCAN": 0.027, "PBEsol": 0.027, "LAK": 0.027, "HSE06": 0.028}}, "structure_in_r²SCAN": {"conventional_cell": {"lengths_A": [6.4956, 6.4956, 3.3338], "angles_deg": [90.0, 90.0, 90.0]}, "primitive_vectors_A": [[6.4956, 0.0, 0.0], [0.0, 6.4956, 0.0], [0.0, 0.0, 3.3338]], "fractional_sites": [["Ta", 0.0, 0.0, 0.0], ["Ta", 0.5, 0.5, 0.0], ["Ta", 0.1788, 0.6788, 0.5], ["Ta", 0.8212, 0.3212, 0.5], ["Ta", 0.3212, 0.1788, 0.5], ["Ta", 0.6788, 0.8212, 0.5], ["Be", 0.3858, 0.8858, 0.0], ["Be", 0.6142, 0.1142, 0.0], ["Be", 0.1142, 0.3858, 0.0], ["Be", 0.8858, 0.6142, 0.0]]}, "notes_on_the_results": {"doubts": ["In HSE06 the program warned of a possible lower state, with a gap or unpaired spins, though true metals can get that warning too. None was searched for."]}, "run_times": ["r²SCAN relaxation of the crystal, with a search for lower electronic states, in our DFT code (10 atoms): 148 s on 32 vCPUs (AMD EPYC).", "r²SCAN Fermi sheets at 295 K, with their orbits in a magnetic field, in our DFT code (10 atoms): 572 s on 16 vCPUs (Intel Xeon).", "r²SCAN Fermi sheets at 0 K, with their orbits in a magnetic field, in our DFT code, 2 runs (10 atoms): 44 to 112 s each on 16 vCPUs (AMD EPYC 9755, Intel Xeon).", "PBEsol Fermi sheets at 295 K, with their orbits in a magnetic field, in our DFT code, in which at least one calculation stopped for want of memory: 168 s on 16 vCPUs (Intel Xeon).", "PBEsol Fermi sheets at 295 K, with their orbits in a magnetic field, in our DFT code (10 atoms): 24 s on 16 vCPUs (AMD EPYC).", "LAK Fermi sheets at 295 K, with their orbits in a magnetic field, in our DFT code (10 atoms): 380 s on 16 vCPUs (Intel Xeon).", "HSE06 Fermi sheets at 295 K, with their orbits in a magnetic field, in our DFT code (10 atoms): 328 s on 16 vCPUs (Intel Xeon).", "r²SCAN with spin–orbit coupling Fermi sheets at 295 K, with their orbits in a magnetic field, in our DFT code, in which at least one calculation stopped for want of memory: 244 s on 16 vCPUs (Intel Xeon).", "r²SCAN with spin–orbit coupling Fermi sheets at 295 K, with their orbits in a magnetic field, in our DFT code (10 atoms): 71 s on 16 vCPUs (AMD EPYC).", "PBEsol Fermi sheets at 295 K, for the sum over their triangles, in our DFT code (10 atoms): 32 s on 16 vCPUs (Intel Xeon).", "r²SCAN with spin–orbit coupling Fermi sheets at 295 K, for the sum over their triangles, in our DFT code (10 atoms): 123 s on 16 vCPUs (AMD EPYC)."]}